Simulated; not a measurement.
{"formula": "Y2NiPt", "space_group": "Pmn2_1", "property": "Bader charges", "method": {"name": "r²SCAN, with Bader's analysis of the density", "program": "our DFT code", "known_error": "In our tests on over 100 crystals, our DFT code's and VASP's mean charges of an element differed by 0.01 e in the median, and by about 0.3 e at most, in perchlorates, where our DFT code's match a calculation with all the electrons."}, "notes": ["Sites are numbered by element in the order of the structure's list, and are given only where an element's atoms differ by 0.05 e or more.", "A Bader charge is not an oxidation state: in a salt it's usually smaller, and in an alloy it also counts how the atoms share the space.", "Our own script averages the atoms' charges, and gives any maximum of the density on a bond between two like atoms of a non-metal or metalloid to those atoms.", "Electrons between the atoms, as in an electride, count as an atom's unless the density has a maximum there.", "The values leave out spin–orbit coupling."], "structure": {"cell": {"a": 4.299, "b": 7.163, "c": 5.502}, "sites": [["Y", "2a", 0, 0.0691, 0], ["Y", "2a", 0, 0.5708, 0.2333], ["Ni", "2a", 0, 0.2096, 0.5013], ["Pt", "2a", 0, 0.7111, 0.7337]], "relaxed_in": "r²SCAN", "starting_structure": "a calculated one from the Open Quantum Materials Database"}, "values": {"mean_charges_e": {"Y": 1.63, "Ni": -1.21, "Pt": -2.04}, "charges_of_unlike_sites_e": {"Y1": 1.6, "Y2": 1.66}, "mean_basin_volumes_Å3": {"Y": 16.1, "Ni": 22.5, "Pt": 30.1}}, "ground_state": {"method": "r²SCAN", "program": "our DFT code", "energy_above_hull_meV_per_atom": 0, "magnetic_order": "none"}, "run_times": {"this_property": ["Our DFT code, r²SCAN single point with Bader charges (8 atoms, 504 k-points): 42 s on 4 vCPUs (AMD EPYC)."]}}